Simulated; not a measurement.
{"formula": "Nb6RhSn", "space_group": "Pm-3", "property": "plasma frequency and Fermi velocity", "method": {"name": "r²SCAN", "program": "The DFT code and BoltzTraP2 26.3.1", "known_error": "In our tests on 28 metals, its plasma frequencies missed the measured ones by 13% in the median and were mostly too high, most of all in the magnets Fe and FeSn, at 1.7 and 2.6 times the measured."}, "notes": ["BoltzTraP2 interpolated the bands from 589 irreducible k-points. The sums over the Fermi surface are at 300 K, without spin–orbit coupling. The plasma frequency is Drude's, unscreened. All electrons are taken to have one mean free path λ, which isn't calculated. Correlations that make electrons heavier are left out."], "values": {"plasma_frequency_eV": 3.22, "rms_fermi_velocity_1e5_m_per_s": 2.19, "resistivity_times_mean_free_path_1e-16_ohm_m2": 11.8}, "structure": {"cell": {"a": 5.223}, "sites": [["Nb", "6f", 0.2421, 0, 0.5], ["Rh", "1a", 0, 0, 0], ["Sn", "1b", 0.5, 0.5, 0.5]], "relaxed_in": "r²SCAN", "starting_structure": "a calculated one from the Open Quantum Materials Database"}, "ground_state": {"method": "r²SCAN", "program": "dft", "energy_above_hull_meV_per_atom": 52, "magnetic_order": "none"}, "notes_on_the_results": {"notes": ["On their own k-mesh, these sums have 1.48 states per eV and atom at the Fermi level."]}, "run_times": {"this_property": ["r²SCAN single point with band energies, 2 runs (8 atoms, 432 k-points): 10 s (bands at 90 k-points) and 11 s (bands at 38 k-points) on 4 vCPUs (AMD EPYC).", "r²SCAN single point with band energies, 5 runs (8 atoms, 432 k-points): from 11 s (bands at 226 k-points) to 15 s (bands at 320 k-points) on 16 vCPUs (AMD EPYC), summing to 63 s.", "BoltzTraP2, band interpolation and Boltzmann transport, 4 runs (8 atoms, 6 bands): from 4 s (38 irreducible k-points) to 5 s (589 irreducible k-points) on 4 vCPUs (Intel Xeon), summing to 18 s.", "Together these used 19 vCPU-minutes."]}}